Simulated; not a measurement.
{"formula": "PbMgBr4", "space_group": "P2/m", "property": "refractive index and optical absorption", "method": {"name": "r²SCAN with spin–orbit coupling, by independent particles, with the shift that would give HSE06's gap without the coupling, and without excitons, local fields or phonons", "program": "dft", "known_error": "In our tests it missed 15 measured gaps of compounds of Tl, Pb or Bi by 0.4 eV on average, mostly too low, and eight refractive indices were 4% too high."}, "notes": ["Each transition is smeared by 0.1 eV, which limits how well an onset is placed.", "Local fields would lower the index and the absorption most for light polarised perpendicular to its layers. In our tests on four layered semiconductors, that index less the one within the layers was 0.2 to 0.6 too high, so a large birefringence may be half the real one, and a small one many times too small or of the wrong sign.", "In our tests on five halides of Tl or Pb, HSE06's gap with the coupling was 0.4 to 1.0 eV narrower than the measured one.", "The remaining notes are on the crystal's structure and ground state.", "Without spin–orbit coupling, the gap in r²SCAN+rVV10 of a halide of Tl or Pb is typically about 10% too narrow.", "With spin–orbit coupling a gap in r²SCAN+rVV10 is usually too narrow, so it needn't be nearer the real one than the gap without."], "values": {"refractive_index_at_long_wavelengths": 2.08, "electronic_permittivity": 4.33, "refractive_index_at_589_nm": 2.18, "refractive_index_at_589_nm_by_polarisation": {"at 13° from a": 2.09, "along b": 2.16, "at 11° from c": 2.27}, "birefringence_at_long_wavelengths": 0.153, "birefringence_at_589_nm": 0.18, "abbe_number": 15, "onset_of_direct_absorption_at_1_per_μm_eV": 3.71, "onset_above_band_gap_eV": 0.45, "onset_of_direct_absorption_at_10_per_μm_eV": 3.82, "direct_absorption_at_589_nm_per_μm": 0, "efficiency_of_an_ideal_solar_cell_0.5_μm_thick_by_direct_absorption_percent": 0.4}, "structure": {"cell": {"a": 6.259, "b": 4.022, "c": 7.349, "beta": 92.25}, "sites": [["Pb", "1a", 0, 0, 0], ["Mg", "1f", 0, 0.5, 0.5], ["Br", "2m", 0.2384, 0, 0.364], ["Br", "2n", 0.2627, 0.5, 0.8004]], "relaxed_in": "r²SCAN+rVV10", "starting_structure": "a calculated one from the Alexandria database"}, "ground_state": {"method": "r²SCAN+rVV10", "program": "dft", "energy_above_hull_meV_per_atom": 48, "magnetic_order": "none"}, "notes_on_the_results": {"notes": ["Every transition is moved up by 0.47 eV, which without the coupling would make the least direct gap 4.39 eV, as in HSE06. The coupling narrows r²SCAN's least direct gap by 0.68 eV, to 3.24 eV, which the shift makes 3.71 eV. It narrows r²SCAN's band gap by 0.49 eV, and the same change turns the 3.75 eV in HSE06 into 3.26 eV.", "Up to 11 eV, the mean ε₂, smoothed by 0.1 eV, has 6 peaks, of which the lowest in energy and the most prominent are 4.2 at 4.0 eV, 5.4 at 5.3 eV, 5.8 at 6.2 eV and 5.3 at 9.9 eV.", "Without the coupling, by the same functional and shift, absorption would reach 1 per μm at 4.39 eV, which is 0.64 eV above its band gap of 3.75 eV; the index at 589 nm would be 2.12; the Abbe number would be 19.5; a film's efficiency would be 0.0%."]}, "run_times": {"this_property": ["r²SCAN single point, 2 runs (6 atoms): 7 s (54 k-points) and 9 s (210 k-points) on 4 vCPUs (Intel Xeon).", "r²SCAN single point with band energies, 2 runs (6 atoms, 54 k-points): 15 s (bands at 30 k-points) and 16 s (bands at 119 k-points) on 4 vCPUs (Intel Xeon).", "HSE06 single point with band energies (6 atoms, 45 k-points, bands at 12 k-points): 12 s on 16 vCPUs (Intel Xeon).", "r²SCAN+SOC single point with band energies (6 atoms, 54 k-points, with a search for the band edges over many further k-points): 7 s on 16 vCPUs (Intel Xeon).", "r²SCAN+SOC single point with independent-particle optics (6 atoms, 120 k-points, 3,240-point k-mesh for the optics, 118 bands): 6.2 min on 16 vCPUs (Intel Xeon).", "r²SCAN single point with independent-particle optics (6 atoms, 120 k-points, 3,240-point k-mesh for the optics, 59 bands): 36 s on 16 vCPUs (Intel Xeon).", "r²SCAN single point with independent-particle optics (6 atoms, 90 k-points, 45-point k-mesh for the optics, 59 bands, k·p interpolation between the k-points): 61 s on 4 vCPUs (Intel Xeon).", "Together these used 2.0 vCPU-hours."]}}